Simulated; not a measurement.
{"formula": "Sr2YbNbO6", "space_group": "P2_1/c", "property": "relaxed structure and ground state", "method": {"name": "revPBE+D3", "program": "dft", "in_general": "The crystal is relaxed with density functional theory in a plane-wave PAW code, using revPBE+D3, with spin. That is revPBE, a GGA functional, with the D3(BJ) correction for dispersion forces. DFT starts from a learned potential's guess (PET-MAD or PET-OMat) where that lies near the starting structure, and from the starting structure too where the guess goes far. A few collinear magnetic orders are tried wherever a moment survives, and the relaxation keeps the starting symmetry unless such an order lowers it. All this is at 0 K, for perfectly ordered crystals, without zero-point energy, spin–orbit coupling or a Hubbard U.", "caveats": ["The ground state's runs didn't search the filling of the open d or f shell, so a state of lower energy, perhaps with a gap, may have been missed."]}, "notes": ["Yb's 4f electrons are in the valence. Functionals often place such levels poorly, and we haven't tested revPBE+D3 on them."], "caution": "Some of these results are doubtful; see the notes after them.", "values": {"volume_Å3_per_atom": 13.91, "density_g_per_cm3": 6.41, "formation_energy_eV_per_atom": -2.951, "band_gap_eV": 0.0, "magnetic_order": "ferromagnetic", "net_spin_moment_μB_per_formula_unit": 1.0, "largest_atomic_spin_moment_μB": 0.84}, "structure": {"cell": {"a": 5.797, "b": 5.848, "c": 10.028, "beta": 125.09}, "sites": [["Sr", "4e", 0.2573, 0.0353, 0.7497], ["Yb", "2a", 0, 0, 0], ["Nb", "2d", 0.5, 0, 0.5], ["O", "4e", 0.1825, 0.0242, 0.2636], ["O", "4e", 0.2659, 0.7001, 0.0403], ["O", "4e", 0.3488, 0.2246, 0.0456]], "relaxed_in": "revPBE+D3", "starting_structure": "a measured one from the Crystallography Open Database", "before_relaxation": {"space_group": "P2_1/c", "cell": {"a": 5.791, "b": 5.822, "c": 10.031, "beta": 125.13}, "sites": [["Sr", "4e", 0.2549, 0.0271, 0.7489], ["Yb", "2a", 0, 0, 0], ["Nb", "2d", 0.5, 0, 0.5], ["O", "4e", 0.192, 0.015, 0.262], ["O", "4e", 0.265, 0.699, 0.035], ["O", "4e", 0.338, 0.227, 0.037]]}}, "measured": ["Measured at 295 K: a = 5.791 Å, b = 5.822 Å, c = 10.031 Å and β = 125.13° (Yang et al., Acta Crystallographica B, 1999; COD 2003132). The relaxed volume is 0.6% larger. In the measured cell, the relaxed fractional coordinates put every atom within 0.09 Å of its measured place."], "notes_on_the_results": {"notes": ["Relaxed Sr₂YbNbO₆: space group P2_1/c, 20 atoms in the primitive cell, 13.91 Å³ per atom, 6.41 g/cm³", "Neighbours: Sr has 8 O at 2.50 to 2.92 Å [2 more O at 3.31 to 3.34 Å]. Yb has 6 O (2 at 2.21, 2 at 2.22 and 2 at 2.23 Å) [YbO₆ octahedron]. Nb has 6 O (4 at 2.00 and 2 at 2.01 Å) [NbO₆ octahedron]. O1 has 1 Nb at 2.00 Å, 1 Yb at 2.22 Å and 2 Sr at 2.50 and 2.63 Å. O2 has 1 Nb at 2.00 Å, 1 Yb at 2.21 Å and 3 Sr (1 at 2.54, 1 at 2.79 and 1 at 2.91 Å). O3 has 1 Nb at 2.01 Å, 1 Yb at 2.23 Å and 3 Sr (1 at 2.52, 1 at 2.77 and 1 at 2.92 Å). The shortest Sr–Yb distance is 3.40 Å and Sr–Nb 3.41 Å.", "Formation energy: −2.951 eV per atom, from fcc Sr (space group Fm-3m), fcc Yb (space group Fm-3m), bcc Nb (space group Im-3m) and O₂ molecules.", "Magnetism: undecided, since the lowest states are too close to rank with confidence. One has opposed spins and no net moment, and the results here are for another, which is ferromagnetic, with a net moment of 1.00 μB per formula unit (μ₀M = 0.084 T). The moments within atomic spheres, whose radii are about 0.4 of each atom's shortest bond and so grow with it, are Yb 0.84 μB.", "This is the lowest state found from nine collinear starts. On the structure relaxed from parallel spins, rougher runs with fewer k-points give the states these energies in meV per Yb, by the share of Yb–Yb pairs that are opposed: parallel, 0; 1/3 at 5.80 Å, half at 5.82 Å and none at 5.85 Å, +1.7; 2/3 at 5.80 Å, half at 5.82 Å and all at 5.85 Å, +1.8; 2/3 at 5.80 Å, all at 5.82 Å and none at 5.85 Å, +1.8; all at 5.80 Å, none at 5.82 Å and none at 5.85 Å, +3.3. The list leaves out further states, from +2.6 up.", "Band gap (revPBE+D3): none, or under 0.05 eV, as the valence and conduction bands touch or nearly do. The density of states at the Fermi level, averaged over about 0.1 eV, is 0.47 per eV per atom. Its spin polarisation is 100%, in favour of the minority spin. It is a half-metal: the majority spin has a gap of 3.08 eV, with the Fermi level 0.38 eV above the gap's lower edge."]}, "run_times": {"this_calculation": ["revPBE+D3 single point, 4 runs (20 atoms): from 22 s (72 k-points, light settings) to 3.7 min (36 k-points, spin-polarised) on 4 vCPUs (Intel Xeon), summing to 8.1 min.", "revPBE+D3 single point, 9 runs (spin-polarised): from 27 s (20 atoms, 72 k-points, light settings) to 9.9 min (40 atoms, 168 k-points) on 16 vCPUs, summing to 18 min.", "revPBE+D3 single point, 2 runs (spin-polarised): 2.8 min (20 atoms, 336 k-points) and 5.6 min (40 atoms, 168 k-points) on 32 vCPUs (AMD EPYC).", "revPBE+D3 relaxation, 3 runs (spin-polarised): from 3.3 min (20 atoms, 336 k-points, 2 steps) to 21 min (40 atoms, 168 k-points, 7 steps) on 16 vCPUs, summing to 30 min.", "revPBE+D3 single point with band energies, 2 runs (20 atoms, 336 k-points, spin-polarised): 1.8 min (bands at 5 k-points) and 2.0 min (bands at 241 k-points) on 16 vCPUs (AMD EPYC).", "s-dftd3, D3 dispersion energies at several volumes (20 atoms): 1 s on 4 vCPUs (AMD EPYC).", "Together these used 19 vCPU-hours."]}}